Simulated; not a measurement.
{"formula": "VFe6Sn", "space_group": "P4/mmm", "property": "relaxed structure and formation energy", "method": {"name": "r²SCAN", "program": "dft", "known_error": "On magnetic metals in our tests, it missed measured formation enthalpies by 0.08 eV per atom and volumes by 2% on average. Its competing phases and elements may have used any of our builds. Put on one zero, their energies agreed within 0.13 meV per atom in nine of ten, but about one magnetic run in fifty ended in another state."}, "notes": ["A learned potential took the relaxation's first steps, and DFT finished it. No distortion of lower symmetry was looked for, except any that an order of spins or orbitals brings, so the crystal may be unstable against one.", "The values with spin–orbit coupling rest on a further run, with no atom moved and the spins started along c. All the others leave it out.", "The hull is built from a list of measured and predicted phases of these elements, in the same method. Most of those were relaxed by a learned potential and then loosely by DFT, which in a few left the potential's cell as it was.", "In our tests the cohesive energies of 22 transition metals missed by 0.4 eV per atom on average, and a compound carries its elements' errors in proportion.", "The states at the Fermi level are averaged over about 0.1 eV.", "A label such as Fe1 counts that element's sites, in the structure's order.", "The formation energy is relative to bcc V, ferromagnetic bcc Fe and grey Sn.", "Our list of phases has no other structure of this formula, so none was compared.", "r²SCAN puts the magnetic metals Cr, Fe and Co too low in energy beside many of their compounds, so one that has been made can seem unstable, most of all where that element is among its competing phases. In our tests, the formation energies of CoSb, Co₂P, Zr₂Co, HfCo₂, FeGe, FeSi and Cr₃Si lay about 0.1 to 0.2 eV per atom above measured ones, but those of Pt's alloys with Cr or Fe (CrPt₃, FePt, FePt₃ and Fe₃Pt) lay about as far below. r²SCAN puts grey tin, the reference for Sn, about 0.1 eV per atom too far below white tin, the metal (against the real difference in Mehl et al., arXiv:2010.07168). So a metal's formation energy can be about 0.1 eV too high for each Sn atom, as our fit to measured intermetallics also finds, with a wide scatter. That changes its energy above the hull only where elemental Sn is a competing phase.", "r²SCAN can give a metal moments that are too large, or that the real one lacks, and can choose the wrong order."], "structure": {"cell": {"a": 4.189, "c": 5.904}, "sites": [["V", "1a", 0, 0, 0], ["Fe", "1b", 0, 0, 0.5], ["Fe", "1c", 0.5, 0.5, 0], ["Fe", "4i", 0, 0.5, 0.2329], ["Sn", "1d", 0.5, 0.5, 0.5]], "relaxed_in": "r²SCAN", "before_relaxation": {"source": "a calculated one from the Open Quantum Materials Database", "space_group": "P4/mmm", "cell": {"a": 4.067, "c": 6.01}, "sites": [["V", "1a", 0, 0, 0], ["Fe", "1b", 0, 0, 0.5], ["Fe", "1c", 0.5, 0.5, 0], ["Fe", "4i", 0, 0.5, 0.2291], ["Sn", "1d", 0.5, 0.5, 0.5]]}}, "values": {"formation_energy_eV_per_atom": 0.012, "energy_above_hull_meV_per_atom": 86, "cohesive_energy_eV_per_atom": 4.48, "band_gap_eV": 0.0, "states_at_fermi_level_per_eV_per_atom": 0.7, "unenhanced_sommerfeld_coefficient_mJ_per_K2_per_mol_of_atoms": 1.66, "density_g_per_cm3": 8.09, "volume_Å3_per_atom": 12.95, "magnetic_order": "ferrimagnetic", "kind_of_order_is_decided_in_this_method": true, "net_moment_μB_per_formula_unit": 13.09, "formation_energy_with_spin_orbit_eV_per_atom": 0.013, "band_gap_with_spin_orbit_eV": 0.0, "states_at_fermi_level_with_spin_orbit_per_eV_per_atom": 0.68, "dimensions_of_bonding": 3, "is_polar": false, "nearest_neighbours_Å": {"Fe–Fe": 2.51, "V–Fe": 2.51, "Fe–Sn": 2.62}, "neighbours": {"V": "14 Fe (8 at 2.51, 2 at 2.95 and 4 at 2.96 Å)", "Fe1": "8 Fe at 2.62 Å, 2 V at 2.95 Å and 4 Sn at 2.96 Å", "Fe2": "8 Fe at 2.51 Å, 2 Sn at 2.95 Å and 4 V at 2.96 Å", "Fe3": "2 V at 2.51 Å, 9 Fe at 2.51 to 2.96 Å and 2 Sn at 2.62 Å", "Sn": "14 Fe (8 at 2.62, 2 at 2.95 and 4 at 2.96 Å)"}, "lowest_mixture_of_other_formulas": [{"formula": "VFe7", "space_group": "I4/mmm", "share_of_atoms": 0.75, "formation_energy_eV_per_atom": -0.08, "structure_is_from": "our own calculations"}, {"formula": "VFe3", "space_group": "Immm", "share_of_atoms": 0.125, "formation_energy_eV_per_atom": -0.115, "structure_is_from": "our own calculations"}, {"formula": "Sn", "share_of_atoms": 0.125}], "energy_above_that_mixture_meV_per_atom": 86}, "run_times": {"relaxation_and_ground_state": ["The learned potential PET-OMat, first guess at the structure, which DFT may not use (8 atoms): 13 s on 4 vCPUs (AMD EPYC).", "r²SCAN single point, 4 runs (8 atoms, spin-polarised): from 17 s (96 k-points) to 2.1 min (490 k-points, light settings) on 4 vCPUs, summing to 4.5 min.", "r²SCAN relaxation, 2 runs (spin-polarised): 15 s (8 atoms, 384 k-points, 8 steps) and 32 s (16 atoms, 200 k-points, 9 steps) on 16 vCPUs (AMD EPYC).", "r²SCAN single point, 28 runs (8 atoms): from 8 s (490 k-points, light settings) to 77 s (490 k-points, spin-polarised, light settings) on 4 vCPUs, summing to 15 min.", "r²SCAN single point, 8 runs (16 atoms, spin-polarised): from 13 s (250 k-points, light settings) to 31 s (432 k-points) on 16 vCPUs (AMD EPYC), summing to 2.4 min.", "r²SCAN single point with band energies (8 atoms, 864 k-points, bands at 207 k-points, spin-polarised): 17 s on 16 vCPUs (AMD EPYC).", "r²SCAN single point with density of states (8 atoms, 245 k-points, 1,960-point k-mesh for the density of states, spin-polarised): 13 s on 16 vCPUs (AMD EPYC).", "r²SCAN+SOC single point with density of states (8 atoms, 245 k-points, 1,960-point k-mesh for the density of states): 27 s on 16 vCPUs (AMD EPYC).", "Together these used 2.4 vCPU-hours."]}}